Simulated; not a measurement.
{"formula": "Sr2Sb2O2Se3", "space_group": "C2/m", "property": "relaxed structure and formation energy", "method": {"name": "r²SCAN", "program": "dft", "known_error": "On compounds other than oxides and halides in our tests, it missed measured formation enthalpies by 0.06 eV per atom and volumes by 1.6% on average. Its competing phases and elements may have used any of our builds. Put on one zero, their energies agreed within 0.13 meV per atom in nine of ten, but about one magnetic run in fifty ended in another state."}, "notes": ["The values with spin–orbit coupling rest on a further run, with no atom moved. All the others leave it out.", "The hull is built from a list of measured and predicted phases of these elements, in the same method. Most of those were relaxed by a learned potential and then loosely by DFT, which in a few left the potential's cell as it was.", "A label such as Se1 counts that element's sites, in the structure's order."], "caution": "Some of these results are doubtful; see the notes after them.", "values": {"formation_energy_eV_per_atom": -1.677, "energy_above_hull_meV_per_atom": 0, "cohesive_energy_eV_per_atom": 4.11, "band_gap_eV": 0.94, "gap_is_direct": false, "least_direct_gap_eV": 1.02, "density_g_per_cm3": 5.3, "volume_Å3_per_atom": 23.96, "magnetic_order": "none", "formation_energy_with_spin_orbit_eV_per_atom": -1.67, "band_gap_with_spin_orbit_eV": 0.88, "least_direct_gap_with_spin_orbit_eV": 0.96, "dimensions_of_bonding": 3, "is_polar": false, "nearest_neighbours_Å": {"Sb–O": 1.96, "Sr–O": 2.48, "Sb–Se": 2.83}, "neighbours": {"Sr": "3 O (2 at 2.48 and 1 at 2.54 Å) and 5 Se (1 at 3.22, 2 at 3.39 and 2 at 3.42 Å)", "Sb": "1 O at 1.96 Å and 4 Se (2 at 2.83 and 2 at 2.94 Å) [SbOSe₄ square pyramid]", "O": "1 Sb at 1.96 Å and 3 Sr (2 at 2.48 and 1 at 2.54 Å)", "Se1": "4 Sb at 2.94 Å and 2 Sr at 3.22 Å", "Se2": "2 Sb at 2.83 Å (91° apart) and 4 Sr (2 at 3.39 and 2 at 3.42 Å)"}, "shortest_distances_of_other_pairs_Å": {"Sr–Sb": 3.7, "Sr–Sr": 3.88}, "lowest_mixture_of_other_formulas": [{"formula": "Sr3Sb4Se9", "space_group": "Pna2_1", "share_of_atoms": 0.444, "formation_energy_eV_per_atom": -1.077, "structure_is_by_analogy": true}, {"formula": "SrSb2O4", "space_group": "C2/m", "share_of_atoms": 0.389, "formation_energy_eV_per_atom": -2.017, "structure_is_by_analogy": true}, {"formula": "SrSe", "space_group": "Fm-3m", "share_of_atoms": 0.167, "formation_energy_eV_per_atom": -2.376, "structure_is_from": "the Materials Project"}], "energy_above_that_mixture_meV_per_atom": -18}, "measured": ["Measured at 295 K, in space group P2_1/c: a = 9.424 Å, b = 4.057 Å, c = 13.341 Å and β = 121.95° (Panella et al., Chemistry of Materials, 2016; COD 4002661). The relaxed volume is 0.3% smaller. The relaxed crystal is more symmetric than the measured one: its cell's shape differs by strains of up to 1.8%, and its atoms are displaced by up to 0.20 Å. The measured crystal has twice as many atoms in its primitive cell.", "The measured optical gap is 1.72 eV, at an unstated temperature, by diffuse reflectance, on a powder, for the crystal whose published structure has space group P2_1/c (Al Bacha et al., Chemistry of Materials, 2023).", "Measured on Sr2Sb2Se3O2 (P21/c): volume 24.05 Å³/atom (295 K, diffraction)."], "structure": {"cell": {"a": 13.393, "b": 4.036, "c": 9.559, "beta": 123.41}, "sites": [["Sr", "4i", 0.1022, 0, 0.3938], ["Sb", "4i", 0.3082, 0, 0.8553], ["O", "4i", 0.3137, 0, 0.6547], ["Se", "2a", 0, 0, 0], ["Se", "4i", 0.3686, 0, 0.2966]], "relaxed_in": "r²SCAN", "before_relaxation": {"source": "a measured one from the Crystallography Open Database", "space_group": "P2_1/c", "cell": {"a": 9.424, "b": 4.057, "c": 13.341, "beta": 121.95}, "sites": [["Sr", "4e", 0.3958, 0.0124, 0.1057], ["Sb", "4e", 0.1428, 0.0048, 0.6985], ["O", "4e", 0.3342, 0.544, 0.1805], ["Se", "2a", 0, 0, 0], ["Se", "4e", 0.301, 0.022, 0.3759]]}}, "notes_on_the_results": {"notes": ["DFT reaches this structure both by itself and after a learned potential has taken the relaxation's first steps. No distortion of lower symmetry was looked for, except any that an order of spins or orbitals brings, so the crystal may be unstable against one.", "The crystal's relaxation began in space group P2_1/c with 18 atoms in the primitive cell, and ended within 0.03 Å of the higher symmetry of space group C2/m.", "Through its 3 O and 5 Se, Sr shares faces with 3 Sr and 1 Sb, edges with 4 Sr and 3 Sb, and corners with 1 Sr and 6 Sb. Through its 1 O and 4 Se, Sb shares a face with 1 Sr, edges with 3 Sr and 3 Sb, and corners with 6 Sr and 2 Sb (Sb–Se–Sb 180°).", "The formation energy is relative to fcc Sr (ferromagnetic in r²SCAN, unlike the real metal; the moments lower that metal by about 8 meV per Sr atom), rhombohedral Sb, O₂ molecules and trigonal Se.", "No other structure of this formula was found to lie lower.", "No moments survive from a start with parallel spins.", "The band gap is indirect, from the zone-boundary point k = (1, 0, 0) to Γ. The least direct gap lies at the zone-boundary point k = (1, 0, 0). Here k is in the reciprocal axes of the conventional cell.", "Without spin–orbit coupling, a narrow gap in r²SCAN of a compound of Sb, Te, Hg or Tl can be too wide as well as too narrow."]}, "run_times": {"relaxation_and_ground_state": ["r²SCAN single point, 5 runs: from 9 s (9 atoms, 60 k-points) to 25 s (18 atoms, 24 k-points, spin-polarised) on 4 vCPUs (AMD EPYC), summing to 86 s.", "r²SCAN single point (18 atoms, 96 k-points): 13 s on 16 vCPUs (AMD EPYC).", "r²SCAN relaxation, 4 runs: from 8 s (9 atoms, 108 k-points, 2 steps) to 17 s (18 atoms, 48 k-points, 7 steps) on 16 vCPUs (AMD EPYC), summing to 50 s.", "r²SCAN single point with band energies (9 atoms, 108 k-points, bands at 168 k-points): 11 s on 16 vCPUs (AMD EPYC).", "r²SCAN single point with band energies, 3 runs (9 atoms, 108 k-points): from 12 s (bands at 10 k-points) to 14 s (bands at 31 k-points) on 4 vCPUs (AMD EPYC), summing to 38 s.", "r²SCAN+SOC single point with band energies (9 atoms, 60 k-points, bands at 12 k-points): 10 s on 16 vCPUs (AMD EPYC).", "Together these used 31 vCPU-minutes."]}}